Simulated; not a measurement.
{"subject": "A step of wet etching: the Si–Si bond of SiHF–Si on an edge of a ten-atom cage cut from silicon and capped with H, as on a (100) face, attacked in water by H₂O₂ with NH₃, as an oxidant, with 3 further water molecules", "context": "The cluster is a free molecule that stands for one site of silicon, with no lattice to hold it. The etchant is met in the SC-1 clean. Clusters and etchants are crossed systematically, so this needn't be a workable etch, and one step's rate isn't a film's etch rate.", "cluster_smiles": "F[SiH:1]1[SiH]2[SiH2][SiH]3[SiH2][SiH]([SiH2]2)[SiH2][SiH:2]1[SiH2]3", "etchant_smiles": "[OH:3][OH:4].N", "numbered_atoms": "1 is the centre, 2 leaves it, and 3 or an atom like it attacks, and parts from 4. Protons on N, O, S and halogens are free to move, so the names are of the starting forms.", "total_charge": 0, "method": {"search": "A learned potential (OrbMol-v2), with a correction for the solvent that we fitted to DFT, searched at random for the complexes, intermediates and saddles, with protons passing directly or by way of the other molecules. It kept only paths on which the named etchant breaks the named bond, though a water may bind the centre too, and which leave the cluster's other bonds whole. So an attack by another of the molecules, on another bond or on a capping group may be faster. Most of that search ran on a quicker network that we taught to copy the potential, which then refined the lowest. All structures are closed shells, so no path by way of radicals, or of the solid's own electrons and holes, was searched.", "structures_and_vibrations": "B3LYP-D4 in PySCF, in a C-PCM continuum of water with SMD's radii (but at least 2 Å for metals), then converged the lowest candidates, followed each saddle downhill to both its ends by relaxations in short steps, and gave the vibrations, by differences of its forces. Its basis is def2-SVP on H to F, and def2-TZVP on heavier atoms without the main groups' f functions, with diffuse functions on N, chalcogens and halogens. Every structure, vibration and energy here is from DFT or beyond. ", "energies": "Final energies are single points by PySCF, in the def2-TZVPD basis with density fitting, in SMD's continuum of water at 25 °C, with SMD18's radii for Br and I and at least 2 Å for each metal. Elements past Kr have def2's scalar-relativistic core potentials, and there is no other relativity, no spin–orbit coupling and no counterpoise correction. The second continuum is C-PCM, with 1.2 times the van der Waals radii (1.32 Å for H, and at least 2.4 Å for metals) and no surface tensions. The values in a vacuum are on the same structures. There most ions with two or more negative charges don't bind their last electrons, which only the basis holds in. CCSD(T) is a composite estimate of its basis limit in a vacuum, with ωB97M-V's solvation energy added: Hartree–Fock in quadruple zeta, MP2's correlation extrapolated from triple and quadruple zeta (both by PySCF), and Psi4's DLPNO-CCSD(T) less its local MP2 in triple zeta, with its normal cut-offs, but for a tight one on pairs and looser ones on triples. The bases are jun-cc-pV(n+d)Z for H, B to F and Al to Cl, cc-pwCVnZ for the d block, and aug-cc-pwCVnZ less its highest diffuse shell for the heavier p block, with core potentials from Cu on. The d block's outer cores and the heavier p block's d shells are correlated, and other cores are frozen. On 14 small reactions of ours, the local approximation was 0.014 eV (0.6% of their mean size) from canonical CCSD(T) on average, and at most 0.04 eV (3%), and bound every complex a little too weakly.", "charges_and_bond_orders": "Charges, Wiberg's bond orders (both in intrinsic atomic orbitals) and frontier levels are ωB97M-V's in SMD. Atoms are numbered by their lines in that point's own structure, and angles are in degrees.", "free_energies": "A free energy adds to each method's energy the zero-point and thermal terms of a rigid rotor and harmonic oscillator, with Grimme's free-rotor entropy for soft modes, at 1 mol/L. Each state is the lowest arrangement that was found for it, with no symmetry number or entropy of conformers, so values are for one bond. Changes of conformer and of hydrogen bonds, the moves of protons away from an intermediate's centre or within the reactants' and products' complexes, and a metal's uptake of water are all taken to be fast.", "barriers_and_rates": "The barrier is the largest rise in free energy along the path, from the separate reactants, their complex, or any intermediate that is reached before that rise's top. B3LYP-D4, with estimated thermal terms, judges which minima off the path are so reached. But where such a minimum seemed deep enough to raise the barrier, and its way in lay within about 30 kJ/mol of that top, ωB97M-V at 25 °C settles it for all methods. Every method's barrier is along the path that is lowest by ωB97M-V, which needn't be its own lowest. Rates are Eyring's, with no tunnelling or recrossing. The continuum is that of pure water at 25 °C at every temperature, which is a rough stand-in for a hot or concentrated bath, and its own entropy is counted in the energy. Bringing molecules together costs a gas's entropy here, so a barrier from the separate reactants probably grows too fast with temperature, by roughly 15 kJ/mol in 100 K, and these rates give no reliable activation energy."}, "known_errors": "These calculations missed their check against measurements, in every method. On 31 measured rates of molecules in water, ωB97M-V's barriers are 13 kJ/mol (17%) off on average, which is over a hundredfold in rate. It orders 49 of 53 clearly different pairs of molecules' rates rightly, but its differences are about as far off as the measured ones are large. Against 19 etch rates of Si, Ge and their compounds, each taken as one site's barrier, it's 27 kJ/mol (30%) off, and orders only 16 of 21 clear pairs rightly, so it doesn't predict selectivities. Its 22 activation energies are 30 kJ/mol (51%) too low on average. No molecule tested an oxidation, fluoride's attack on Si, or any bond of Si or Ge but Si–O, and nothing tested HfO₂, ZrO₂, a low-k film or any III–V compound but AlN. For Si–Si and Si–H bonds, ωB97M-V's barriers are 4 kJ/mol (5%) off on average against five etch rates of silicon, in baths with no oxidant. In our oxidations by peroxides, ωB97M-V is on average 14 kJ/mol (about 12% of the barrier) above CCSD(T) at 100 highest saddles whose O–O is over 1.7 Å, by up to 49, but on average level with it at 292 shorter ones. So a barrier with a long O–O is probably too high, and its choice between two mechanisms with unlike O–O lengths is unreliable. The products' complex is the lowest oxidised form that was found, which may lie further steps beyond the last saddle. In our own tests, three new searches in place of the one, with an earlier and less thorough way of following them up, moved 102 barriers by 4 kJ/mol (6%) on average, 13 of them by over 10, and by at most 26. Converging and vibrating the structures again in a triple-zeta basis on every atom moved 21 smaller cases' barriers by 1.2 kJ/mol (1.4%) on average, and by at most 4. The forces leave out the grid's response. Adding it, on a finer grid, moved 34 structures' free energies by 0.3 kJ/mol on average (0.4% of a typical barrier), and by at most 3.", "separate_reactants": {"about": "The zero of every level is the cluster alone at 1 mol/L, and the etchant together with its waters at 1 mol/L, each in the continuum. That leaves out the coming together of NH₃ and H₂O₂ from a dilute bath, whose free energy is +3 kJ/mol by ωB97M-V at 1 mol/L, from three waters round each.", "cluster": {"centre": "Si2", "centre's_charge": 0.78, "centre's_neighbours": [{"atoms": "Si2–Si10", "group": "SiH(Si)(Si), which leaves", "length_ang": 2.346, "bond_order": 0.96, "charge": -0.01}, {"atoms": "Si2–F1", "group": "F", "length_ang": 1.648, "bond_order": 0.6, "charge": -0.59, "hydrogen_bonds_accepted": 0, "angle_from_the_leaving_atom": 109}, {"atoms": "Si2–Si3", "group": "SiH(Si)(Si)", "length_ang": 2.346, "bond_order": 0.96, "charge": -0.01, "angle_from_the_leaving_atom": 111}, {"atoms": "Si2–H12", "group": "H", "length_ang": 1.487, "bond_order": 0.92, "charge": -0.13, "angle_from_the_leaving_atom": 111}], "highest_filled_eV": -9.369, "lowest_empty_eV": 0.244}, "etchant_with_its_waters": {"molecules": "H₂O₂ + NH₃ + 3 H₂O", "highest_filled_eV": -10.094}}, "mechanism": "oxidation in several steps", "lowest_path_found": [{"point": "the reactants' complex", "molecules": "Si₁₀H₁₅F + H₂O₂ + NH₃ + 3 H₂O", "free_energy_at_25_C_kJ_per_mol": {"ωB97M-V": 21.2, "PBE0-D3(BJ)": 31.2, "r²SCAN-D4": 25.6, "LC-ωPBE-D3(BJ)": 25.8, "ωB97M-V in C-PCM": 21.9}, "energy_without_thermal_terms_by_ωB97M-V_kJ_per_mol": -37.2, "centre": "Si2", "centre's_charge": 0.76, "centre's_neighbours": [{"atoms": "Si2–Si10", "group": "SiH(Si)(Si), which leaves", "length_ang": 2.348, "bond_order": 0.96, "charge": 0.02}, {"atoms": "Si2–F1", "group": "F", "length_ang": 1.68, "bond_order": 0.53, "charge": -0.62, "hydrogen_bonds_accepted": 0, "angle_from_the_leaving_atom": 101}, {"atoms": "Si2–Si3", "group": "SiH(Si)(Si)", "length_ang": 2.352, "bond_order": 0.95, "charge": 0.0, "angle_from_the_leaving_atom": 112}, {"atoms": "Si2–H18", "group": "H", "length_ang": 1.476, "bond_order": 0.92, "charge": -0.13, "angle_from_the_leaving_atom": 119}], "imaginary_modes_counted_as_real_per_cm": ["11i"]}, {"point": "saddle 1", "what": "Between the two ends of its descents, Si2–O12 forms and H33 moves from O12 to N14.", "unstable_mode_per_cm": "626i", "that_mode_mostly_changes": ["N14–H33", "O12–H33"], "free_energy_at_25_C_kJ_per_mol": {"ωB97M-V": 20.8, "PBE0-D3(BJ)": 29.0, "r²SCAN-D4": 20.4, "LC-ωPBE-D3(BJ)": 23.4, "ωB97M-V in C-PCM": 30.4}, "energy_without_thermal_terms_by_ωB97M-V_kJ_per_mol": -35.4, "note": "By ωB97M-V, with the thermal terms, it lies under a neighbouring minimum, and so is no barrier from that side.", "centre": "Si2", "centre's_charge": 0.76, "centre's_neighbours": [{"atoms": "Si2–Si10", "group": "SiH(Si)(Si), which leaves", "length_ang": 2.351, "bond_order": 0.95, "charge": -0.01}, {"atoms": "Si2–F1", "group": "F", "length_ang": 1.692, "bond_order": 0.51, "charge": -0.63, "hydrogen_bonds_accepted": 0, "angle_from_the_leaving_atom": 99}, {"atoms": "Si2–Si3", "group": "SiH(Si)(Si)", "length_ang": 2.344, "bond_order": 0.96, "charge": 0.03, "angle_from_the_leaving_atom": 112}, {"atoms": "Si2–O12", "group": "OH(O)", "length_ang": 2.466, "bond_order": 0.16, "charge": -0.46, "hydrogen_bonds_accepted": 1, "angle_from_the_leaving_atom": 87}, {"atoms": "Si2–H18", "group": "H", "length_ang": 1.477, "bond_order": 0.92, "charge": -0.13, "angle_from_the_leaving_atom": 119}], "other_changing_bonds": [{"atoms": "O12–H33", "length_ang": 1.179, "bond_order": 0.46}, {"atoms": "N14–H33", "length_ang": 1.329, "bond_order": 0.41}]}, {"point": "intermediate 1", "what": "an adduct", "molecules": "Si₁₀H₁₆O₂F⁻ + NH₄⁺ + 3 H₂O", "free_energy_at_25_C_kJ_per_mol": {"ωB97M-V": -2.6, "PBE0-D3(BJ)": 8.1, "r²SCAN-D4": -1.6, "LC-ωPBE-D3(BJ)": 3.9, "ωB97M-V in C-PCM": 5.1}, "energy_without_thermal_terms_by_ωB97M-V_kJ_per_mol": -78.3, "centre": "Si2", "centre's_charge": 0.83, "centre's_neighbours": [{"atoms": "Si2–Si10", "group": "SiH(Si)(Si), which leaves", "length_ang": 2.374, "bond_order": 0.89, "charge": -0.02}, {"atoms": "Si2–F1", "group": "F", "length_ang": 1.772, "bond_order": 0.41, "charge": -0.67, "hydrogen_bonds_accepted": 0, "angle_from_the_leaving_atom": 91}, {"atoms": "Si2–Si3", "group": "SiH(Si)(Si)", "length_ang": 2.36, "bond_order": 0.92, "charge": -0.0, "angle_from_the_leaving_atom": 112}, {"atoms": "Si2–O12", "group": "O(O)", "length_ang": 1.867, "bond_order": 0.45, "charge": -0.55, "hydrogen_bonds_accepted": 1, "angle_from_the_leaving_atom": 83}, {"atoms": "Si2–H18", "group": "H", "length_ang": 1.492, "bond_order": 0.89, "charge": -0.17, "angle_from_the_leaving_atom": 128}]}, {"point": "saddle 2", "what": "Between the two ends of its descents, Si10–O12 forms, Si2–Si10 breaks, O12–O13 breaks and H37 moves from N14 to O13.", "unstable_mode_per_cm": "369i", "that_mode_mostly_changes": ["O12–O13", "Si10–O12"], "free_energy_at_25_C_kJ_per_mol": {"ωB97M-V": 23.0, "PBE0-D3(BJ)": 15.1, "r²SCAN-D4": -10.8, "LC-ωPBE-D3(BJ)": 42.8, "ωB97M-V in C-PCM": 28.5}, "energy_without_thermal_terms_by_ωB97M-V_kJ_per_mol": -39.1, "centre": "Si2", "centre's_charge": 0.98, "centre's_neighbours": [{"atoms": "Si2–Si10", "group": "SiH(Si)(Si), which leaves", "length_ang": 2.504, "bond_order": 0.66, "charge": -0.04}, {"atoms": "Si2–F1", "group": "F", "length_ang": 1.734, "bond_order": 0.44, "charge": -0.63, "hydrogen_bonds_accepted": 1, "angle_from_the_leaving_atom": 163}, {"atoms": "Si2–Si3", "group": "SiH(Si)(Si)", "length_ang": 2.363, "bond_order": 0.9, "charge": -0.04, "angle_from_the_leaving_atom": 99}, {"atoms": "Si2–O12", "group": "O(O)", "length_ang": 1.727, "bond_order": 0.64, "charge": -0.56, "hydrogen_bonds_accepted": 1, "angle_from_the_leaving_atom": 72}, {"atoms": "Si2–H18", "group": "H", "length_ang": 1.493, "bond_order": 0.86, "charge": -0.2, "angle_from_the_leaving_atom": 91}], "other_changing_bonds": [{"atoms": "Si10–O12", "length_ang": 2.571, "bond_order": 0.13}, {"atoms": "O12–O13", "length_ang": 1.608, "bond_order": 0.83}]}, {"point": "the products' complex", "molecules": "Si₁₀H₁₆O₂F⁻ + NH₄⁺ + 3 H₂O", "free_energy_at_25_C_kJ_per_mol": {"ωB97M-V": -505.2, "PBE0-D3(BJ)": -471.5, "r²SCAN-D4": -489.2, "LC-ωPBE-D3(BJ)": -495.5, "ωB97M-V in C-PCM": -493.1}, "energy_without_thermal_terms_by_ωB97M-V_kJ_per_mol": -576.4, "centre": "Si2", "centre's_charge": 1.27, "centre's_neighbours": [{"atoms": "Si2–Si10", "group": "SiH(O)(Si)(Si), which leaves", "length_ang": 3.187, "bond_order": 0, "charge": 0.7}, {"atoms": "Si2–F1", "group": "F", "length_ang": 1.915, "bond_order": 0.33, "charge": -0.63, "hydrogen_bonds_accepted": 2}, {"atoms": "Si2–Si3", "group": "SiH(Si)(Si)", "length_ang": 2.354, "bond_order": 0.88, "charge": -0.05}, {"atoms": "Si2–O12", "group": "OH", "length_ang": 1.679, "bond_order": 0.71, "charge": -0.9, "hydrogen_bonds_accepted": 0}, {"atoms": "Si2–O13", "group": "O(Si)", "length_ang": 1.75, "bond_order": 0.54, "charge": -1.0, "hydrogen_bonds_accepted": 1}, {"atoms": "Si2–H18", "group": "H", "length_ang": 1.482, "bond_order": 0.85, "charge": -0.21}], "imaginary_modes_counted_as_real_per_cm": ["12i"]}], "barrier": {"at_25_C_kJ_per_mol": {"ωB97M-V": 25.5, "PBE0-D3(BJ)": 31.2, "r²SCAN-D4": 25.6, "LC-ωPBE-D3(BJ)": 42.8, "ωB97M-V in C-PCM": 30.4}, "range_over_the_methods_kJ_per_mol": 17.3, "that_range_as_percent_of_ωB97M-V's_barrier": 68, "by_ωB97M-V_it_runs": "from intermediate 1 to saddle 2", "its_parts_by_ωB97M-V_kJ_per_mol": {"energy_in_a_vacuum": 15.1, "the_continuum": 24.2, "zero_point_energy": -9.3, "thermal_enthalpy": 1.6, "minus_T_times_entropy": -6.0}, "the_same_rise_by_the_structures'_B3LYP-D4_kJ_per_mol": 11.5}, "rates": [{"celsius": 25, "barrier_by_ωB97M-V_kJ_per_mol": 25.5, "log10_of_the_rate_per_second_with_1_mol_per_L_of_etchant_with_its_parts_together": {"ωB97M-V": 8.3, "PBE0-D3(BJ)": 7.3, "r²SCAN-D4": 8.3, "LC-ωPBE-D3(BJ)": 5.3, "ωB97M-V in C-PCM": 7.5}}, {"celsius": 80, "barrier_by_ωB97M-V_kJ_per_mol": 33.5, "log10_of_the_rate_per_second_with_1_mol_per_L_of_etchant_with_its_parts_together": {"ωB97M-V": 7.9, "PBE0-D3(BJ)": 6.8, "r²SCAN-D4": 7.6, "LC-ωPBE-D3(BJ)": 5.0, "ωB97M-V in C-PCM": 6.8}}], "net_reaction": {"about": "That bond's reaction with the neutral reagent, between separate molecules in the continuum with no explicit water, each at 1 mol/L but for water, which is pure. The path's own products may differ from these, as by taking up water. Against eight measured equilibria, ωB97M-V's net reactions are 28 kJ/mol (109%) too favourable for the four in which HF replaces a borate's OH, and 6 (47%) off on average for the rest.", "smiles": "F[SiH]1[SiH]2[SiH2][SiH]3[SiH2][SiH]([SiH2]2)[SiH2][SiH]1[SiH2]3 + OO >> F[SiH]1O[SiH]2[SiH2][SiH]3[SiH2][SiH]([SiH2]2)[SiH2][SiH]1[SiH2]3 + O", "free_energy_at_25_C_kJ_per_mol": {"ωB97M-V": -500.2, "PBE0-D3(BJ)": -474.2, "r²SCAN-D4": -489.6, "LC-ωPBE-D3(BJ)": -488.8, "CCSD(T)": -506.0, "ωB97M-V in C-PCM": -502.4}, "energy_without_thermal_terms_by_ωB97M-V_kJ_per_mol": -515.2}, "other_saddles_or_held_points": {"about": "These are the structures' own B3LYP-D4 energies, with no thermal terms, above the reactants' complex. None is on the paths above.", "list": [{"between": ["the reactants' complex", "an adduct"], "is_a_saddle": true, "energy_kJ_per_mol": 6.4, "changing_bonds_ang": ["Si–O 2.52"]}]}, "starts_in_the_search": 9931, "series": ["A bond on an edge of a ten-atom cage cut from silicon and capped with H, as on a (100) face, in which what changes is the centre's groups", "SiHF–Si on an edge of a ten-atom cage cut from silicon and capped with H, as on a (100) face with each etchant"], "structures_ang": {"the separate cluster": ["F -0.754 -3.280 1.879", "Si 0.058 -1.846 1.924", "Si 1.551 -1.776 0.116", "Si 2.694 0.276 0.204", "Si 1.166 2.051 0.071", "Si -0.038 1.891 -1.937", "Si -1.201 -0.147 -2.011", "Si 0.331 -1.922 -1.885", "Si -2.692 -0.261 -0.201", "Si -1.504 -0.098 1.818", "Si -0.322 1.932 1.881", "H 0.779 -1.851 3.225", "H 2.516 -2.908 0.225", "H 3.473 0.363 1.470", "H 3.652 0.344 -0.934", "H 1.904 3.347 0.119", "H -1.000 3.023 -2.037", "H 0.899 1.978 -3.092", "H -1.965 -0.242 -3.289", "H -0.391 -3.223 -1.938", "H 1.267 -1.865 -3.041", "H -3.677 0.852 -0.287", "H -3.442 -1.546 -0.240", "H -2.432 -0.191 2.981", "H -1.295 3.058 1.814", "H 0.423 2.041 3.166"], "the reactants' complex": ["F 1.189 -0.255 3.156", "Si 0.735 -0.494 1.557", "Si -1.557 0.024 1.666", "Si -1.663 1.843 3.153", "Si -0.379 3.629 2.324", "Si -1.304 4.296 0.271", "Si -1.215 2.507 -1.247", "Si -2.484 0.742 -0.367", "Si 1.040 1.936 -1.544", "Si 1.961 1.195 0.480", "Si 1.862 3.013 1.969", "O 0.145 -1.147 -0.835", "O 1.338 -1.715 -1.404", "N 0.761 -1.655 -3.972", "O -0.069 -4.884 0.998", "O -1.523 -3.157 -0.512", "O 2.190 -4.068 -0.283", "H 1.144 -1.902 1.387", "H -2.338 -1.119 2.221", "H -1.177 1.443 4.502", "H -3.073 2.303 3.302", "H -0.437 4.768 3.287", "H -2.716 4.728 0.470", "H -0.547 5.459 -0.273", "H -1.799 2.938 -2.553", "H -2.619 -0.365 -1.348", "H -3.857 1.252 -0.086", "H 1.216 0.963 -2.650", "H 1.765 3.180 -1.936", "H 3.385 0.791 0.293", "H 2.587 4.187 1.405", "H 2.507 2.672 3.268", "H -0.477 -1.935 -0.757", "H 1.131 -1.699 -2.424", "H 0.616 -2.582 -4.380", "H 1.490 -1.198 -4.526", "H -0.100 -1.125 -4.126", "H 0.802 -4.635 0.595", "H -0.017 -4.587 1.920", "H -1.054 -3.825 0.055", "H -1.743 -3.625 -1.331", "H 1.870 -3.235 -0.710", "H 2.415 -4.659 -1.018"], "saddle 1": ["F 1.717 -2.030 -2.750", "Si 0.658 -1.637 -1.490", "Si 2.205 -1.387 0.252", "Si 4.083 -0.402 -0.765", "Si 3.477 1.651 -1.737", "Si 2.703 3.079 -0.040", "Si 0.822 2.126 0.997", "Si 1.508 0.085 1.933", "Si -0.842 1.910 -0.644", "Si -0.119 0.427 -2.305", "Si 1.760 1.405 -3.324", "O -0.996 -1.390 0.322", "O -0.855 -2.691 0.943", "N -3.179 -1.658 -0.884", "O -2.474 -0.052 2.315", "O -4.903 0.050 0.972", "O -1.673 -2.366 3.560", "H -0.216 -2.825 -1.576", "H 2.603 -2.701 0.836", "H 5.148 -0.140 0.245", "H 4.666 -1.299 -1.801", "H 4.669 2.268 -2.392", "H 2.349 4.406 -0.618", "H 3.779 3.297 0.967", "H 0.343 3.036 2.079", "H 2.687 0.388 2.798", "H 0.466 -0.497 2.814", "H -2.140 1.482 -0.060", "H -1.057 3.249 -1.263", "H -1.196 0.229 -3.319", "H 2.231 0.582 -4.472", "H 1.410 2.754 -3.854", "H -2.014 -1.514 -0.261", "H -1.110 -2.539 1.889", "H -3.901 -1.125 -0.380", "H -3.470 -2.638 -0.916", "H -3.148 -1.316 -1.848", "H -2.110 0.797 2.607", "H -1.878 -0.363 1.594", "H -5.012 0.932 0.587", "H -4.064 0.102 1.487", "H -2.012 -1.464 3.356", "H -0.914 -2.221 4.145"], "intermediate 1": ["F 1.038 1.253 3.089", "Si -0.100 0.835 1.797", "Si 0.084 -1.478 2.227", "Si -0.185 -2.729 0.262", "Si 1.315 -1.981 -1.382", "Si 3.485 -2.389 -0.580", "Si 3.833 -1.185 1.407", "Si 2.260 -1.913 2.994", "Si 3.611 1.100 0.911", "Si 1.442 1.541 0.135", "Si 1.153 0.316 -1.845", "O -1.244 0.620 0.336", "O -2.537 0.059 0.724", "N -3.010 -0.652 -1.956", "O -3.970 2.363 1.034", "O -2.954 1.848 -3.242", "O -2.056 2.882 -0.889", "H -1.152 1.641 2.483", "H -0.876 -1.982 3.257", "H 0.116 -4.170 0.511", "H -1.582 -2.673 -0.250", "H 1.113 -2.763 -2.640", "H 3.669 -3.848 -0.328", "H 4.494 -1.986 -1.601", "H 5.216 -1.458 1.902", "H 2.523 -1.249 4.302", "H 2.477 -3.375 3.205", "H 4.626 1.440 -0.130", "H 3.935 1.920 2.111", "H 1.332 3.000 -0.180", "H 2.234 0.634 -2.827", "H -0.136 0.623 -2.521", "H -3.883 -1.160 -2.130", "H -3.082 0.867 0.930", "H -2.221 -1.234 -2.256", "H -2.917 -0.443 -0.934", "H -3.006 0.246 -2.500", "H -3.808 2.809 1.879", "H -3.369 2.805 0.392", "H -2.259 1.880 -3.916", "H -2.578 2.327 -2.462", "H -1.388 3.582 -0.845", "H -1.641 2.076 -0.476"], "saddle 2": ["F 1.739 3.125 0.241", "Si 0.471 2.101 -0.351", "Si 1.869 1.068 -1.953", "Si 2.348 -1.175 -1.454", "Si 0.431 -2.518 -1.580", "Si -0.452 -2.380 -3.751", "Si -0.976 -0.148 -4.257", "Si 0.981 1.130 -4.127", "Si -2.452 0.713 -2.655", "Si -1.511 0.579 -0.499", "Si -1.162 -1.697 -0.069", "O 0.206 1.427 1.217", "O 1.186 1.850 2.419", "N 1.936 -0.795 2.827", "O -1.559 0.445 5.088", "O -0.267 -1.796 4.228", "O -1.835 2.176 2.991", "H -0.329 3.256 -0.857", "H 3.184 1.778 -2.015", "H 3.381 -1.679 -2.404", "H 2.934 -1.280 -0.085", "H 0.787 -3.937 -1.277", "H -1.676 -3.224 -3.850", "H 0.532 -2.904 -4.741", "H -1.558 -0.064 -5.629", "H 2.002 0.610 -5.081", "H 0.689 2.539 -4.519", "H -3.749 -0.025 -2.718", "H -2.750 2.133 -3.005", "H -2.622 1.020 0.405", "H -0.666 -1.903 1.321", "H -2.413 -2.500 -0.206", "H -1.174 1.924 2.309", "H 1.761 2.482 1.941", "H 2.050 -1.266 1.924", "H 2.791 -0.923 3.377", "H 1.764 0.227 2.668", "H -1.041 0.913 5.761", "H -1.656 1.090 4.342", "H -0.756 -0.990 4.536", "H -0.859 -2.219 3.587", "H -2.693 2.049 2.559", "H 1.116 -1.208 3.341"], "the products' complex": ["F 2.519 1.625 -0.947", "Si 0.708 1.520 -0.334", "Si 1.122 -0.777 -0.030", "Si -0.118 -1.878 1.636", "Si -2.420 -2.119 1.223", "Si -2.715 -3.100 -0.889", "Si -1.702 -1.746 -2.518", "Si 0.605 -1.767 -2.097", "Si -2.693 0.380 -2.405", "Si -2.473 1.347 -0.271", "Si -3.572 -0.074 1.242", "O 0.224 1.997 -1.869", "O -0.928 1.465 0.284", "N 4.026 1.520 1.339", "O -0.484 1.832 2.987", "O 3.623 0.934 -3.314", "O 2.133 1.038 3.341", "H 1.133 2.555 0.639", "H 2.558 -1.084 0.247", "H 0.426 -3.263 1.775", "H 0.078 -1.219 2.958", "H -2.983 -3.026 2.269", "H -2.101 -4.458 -0.911", "H -4.169 -3.260 -1.175", "H -1.960 -2.332 -3.868", "H 1.049 -3.191 -2.140", "H 1.323 -1.060 -3.195", "H -2.222 1.253 -3.514", "H -4.159 0.172 -2.609", "H -3.111 2.697 -0.302", "H -4.991 -0.299 0.847", "H -3.568 0.500 2.619", "H 0.944 2.075 -2.511", "H -0.717 1.699 2.038", "H 3.305 1.351 2.087", "H 4.535 2.387 1.542", "H 3.554 1.596 0.412", "H 1.194 1.321 3.199", "H -1.060 1.222 3.472", "H 3.211 1.158 -2.450", "H 3.107 0.181 -3.636", "H 2.078 0.085 3.508", "H 4.691 0.740 1.323"]}, "run_times": ["search by a learned potential (OrbMol-v2) plus a model of solvation (43 atoms): 798 s on 32 vCPUs (AMD EPYC).", "convergence of saddles, with the descents to their ends, by B3LYP-D4 in C-PCM water, in PySCF, 4 runs (43 atoms): 1,622 to 5,454 s each on 32 vCPUs (AMD EPYC, Intel Xeon).", "relaxation of the lowest candidates by B3LYP-D4 in C-PCM water, in PySCF, 3 runs (43 atoms): 1,762 to 2,851 s each on 32 vCPUs (AMD EPYC, Intel Xeon).", "vibrations by B3LYP-D4 in C-PCM water, in PySCF, 17 runs (26 to 43 atoms): 704 to 2,913 s each on 32 vCPUs (AMD EPYC, Intel Xeon).", "search by a learned potential (OrbMol-v2) plus a model of solvation, 3 runs (17 to 27 atoms): 46 to 508 s each on 16 vCPUs (AMD EPYC).", "relaxation of the lowest candidates by B3LYP-D4 in C-PCM water, in PySCF, 2 runs (26 to 27 atoms): 101 to 117 s each on 16 vCPUs (AMD EPYC, Intel Xeon).", "relaxation of the lowest candidates by B3LYP-D4 in C-PCM water, in PySCF, 3 runs (3 to 17 atoms): 17 to 174 s each on 4 vCPUs (AMD EPYC).", "vibrations by B3LYP-D4 in C-PCM water, in PySCF (17 atoms): 131 s on 16 vCPUs (Intel Xeon).", "search by a learned potential (OrbMol-v2) plus a model of solvation, 2 runs (3 to 4 atoms): 10 to 60 s each on 4 vCPUs (AMD EPYC).", "vibrations by B3LYP-D4 in C-PCM water, in PySCF, 2 runs (3 to 4 atoms): 7 to 13 s each on 4 vCPUs (AMD EPYC).", "def2-TZVPD single points in PySCF, in four functionals in SMD water, and in ωB97M-V also in C-PCM and a vacuum, 5 runs (43 atoms): 1,260 to 2,028 s each on 16 vCPUs (AMD EPYC, Intel Xeon).", "def2-TZVPD single points in PySCF, in four functionals in SMD water, and in ωB97M-V also in C-PCM and a vacuum, 2 runs (26 to 27 atoms): 558 to 660 s each on 8 vCPUs (AMD EPYC, Intel Xeon).", "def2-TZVPD single points in PySCF, in four functionals in SMD water, and in ωB97M-V also in C-PCM and a vacuum, 3 runs (3 to 17 atoms): 18 to 166 s each on 4 vCPUs (AMD EPYC)."]}